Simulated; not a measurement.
{"property": "adsorption energy", "adsorbate": "Co(CO)3(NO)", "adsorbate_name": "tricarbonyl(nitrosyl)cobalt", "adsorbate_formula": "C3CoNO4", "surface": "bare monoclinic ZrO₂(-111)", "series": ["Adsorption of compounds of Co on bare monoclinic ZrO₂(-111), changing the ligands", "Adsorption of Co(CO)3(NO) on bare oxides, changing the oxide"], "definition": "The energy of the slab with one adsorbate, less those of the relaxed clean slab and the free adsorbate, so that a negative one means binding. It has no zero-point, thermal or spin–orbit term.", "method": "Plane-wave PAW DFT, with a dipole correction and Gaussian smearing of 0.01 eV, extrapolated to none. r²SCAN+rVV10 relaxed the slabs at a cutoff of 570 eV with the Γ point. rev-vdW-DF2, RPBE-D3, HSE06-D3 and ωB97M-V are self-consistent single points on those structures, at 510 eV (570 for ωB97M-V). D3 is the dftd3 library's, with zero damping for RPBE and Becke–Johnson damping for HSE06. The free adsorbate is in a box, at Γ, relaxed from a conformer that the learned potential OrbMol chose. The DFT code's cutoffs are the middle of a smooth edge, and its single points have its search for lower electronic states. The slab's runs have no spin, and that with the adsorbate was tested for a magnetic state.", "slab": "The slab was cut from the bulk crystal, with 3 trilayers, of which the lowest is held. Its back is bare and relaxed. Its cell has 72 O and 36 Zr, and one adsorbate on one side, which is 0.75 per nm².", "search": "The learned potential PET-MAD with D3 and another learned potential proposed poses from 240 starts and 48 further moves. DFT took a few steps in 10 trials, and went on to relax 4. The search was for the whole molecule, and didn't look for its reactions, whose products may lie much lower. Starts were put in contact, so a barrier may lie between the gas and a structure here.", "known_errors": "Against 25 measured energies of small molecules on bare MgO, TiO₂ and ZnO, r²SCAN+rVV10 passed our check. It missed them by 0.12 eV on average (20% of their mean), always binding too strongly, and changes between like cases by 0.08 eV (23%). The other methods' errors in the energies were 9% in rev-vdW-DF2, 17% in RPBE-D3, 24% in HSE06-D3 and 19% in ωB97M-V. None of those adsorbates had Co, so this case counts as unchecked. In 76 adsorptions of molecules on silicon and, less often, its oxide and nitride, mostly weak ones, the mean differences from our values corrected to CCSD(T) were 8% (0.05 eV) for r²SCAN+rVV10, 10% for rev-vdW-DF2, 12% for ωB97M-V, 15% for RPBE-D3 and 17% for HSE06-D3. In 70 random cases, two searches that were at least as thorough as this one differed by over 0.05 eV in five (by up to 1.2 eV, or about 50%), and in a sixth only one of them found a minimum with the molecule whole. So a lower structure is missed in a few per cent or more. In 25 cases, 1.3 to 2 times the area moved the energy by 0.02 eV on average (1%), and 0.19 at most. In 27 cases on nine crystalline faces, a slab half as thick again moved it by 0.01 eV on average (1%) and 0.08 at most, but on rutile TiO₂(110) the thickness moved it by up to 0.3 eV (12%).", "adsorption_energy_eV": {"r²SCAN+rVV10": -1.39, "rev-vdW-DF2": -0.99, "RPBE-D3": -0.57, "HSE06-D3": -1.56, "ωB97M-V": -1.43}, "agreement": "The 5 functionals agree on the sign. They span 0.99 eV, or 71% of r²SCAN+rVV10's value.", "log10_of_the_desorption_rate_per_s": {"about": "Only an estimate, which takes the binding energy for the barrier. Its prefactor of 1e16 per second is assumed, and could be off by two or three powers of ten. Each 0.1 eV of error in the energy is about another, and r²SCAN+rVV10 mostly binds too strongly, so the true rate is probably higher, and may lie outside the range. A reaction may come first.", "150 °C": {"r²SCAN+rVV10": -1, "range_over_the_functionals": [-3, 9]}, "300 °C": {"r²SCAN+rVV10": 4, "range_over_the_functionals": [2, 11]}}, "in_r²SCAN+rVV10": {"geometry": {"about": "A bond here is a distance within 0.4 Å of the sum of two covalent radii, or 0.3 Å with H.", "binding": "2 of its O are each bonded to 1 Zr of the surface; 1 of its C is bonded to 1 O of the surface.", "bonds_to_the_surface": {"adsorbate O (which had bonds to 1 C) to surface Zr (which had bonds to 6 O)": {"ang": [2.18], "bond_index_ICOBI": [0.47]}, "adsorbate O (which had bonds to 1 N) to surface Zr (which had bonds to 6 O)": {"ang": [2.28], "bond_index_ICOBI": [0.33]}, "adsorbate C (which had bonds to 1 Co and 1 O) to surface O (which had bonds to 2 Zr)": {"ang": [1.32], "bond_index_ICOBI": [1.18]}}, "height_of_its_lowest_O_over_the_outermost_O_ang": 0.81, "its_most_changed_bonds_free_and_adsorbed_ang": {"C–O": [[1.141, 1.272], [1.141, 1.145], [1.141, 1.142]], "Co–C": [[1.782, 1.889], [1.782, 1.769], [1.782, 1.772]], "N–O": [[1.151, 1.214]]}, "angles_free_and_adsorbed_deg": {"at its bonded C": [[179.0], [125.7]]}, "largest_move_in_the_slab_but_for_H_ang": {"O": 0.24}, "shortest_distance_to_its_periodic_images_ang": 7.26}, "parts_of_the_energy_eV": {"straining_the_slab": 1.77, "straining_the_adsorbate": 1.84, "joining_the_two_in_those_shapes": -5.0}, "rVV10's_term_within_the_whole_eV": -0.52, "bader_charges_e": {"net_on_the_adsorbate's_atoms": -0.17, "at_its_closest_bonds_before_and_after": {"adsorbate O (which had bonds to 1 C)": [-1.18, -1.24], "adsorbate O (which had bonds to 1 N)": [-0.41, -0.64], "surface Zr (which had bonds to 6 O)": [2.65, 2.68], "adsorbate C (which had bonds to 1 Co and 1 O)": [1.01, 1.36]}}, "dipole_of_the_free_adsorbate_debye": 0.54, "shift_of_the_vacuum_level_on_adsorption_eV": 0.51, "other_relaxed_structures": [{"binding": "3 of its O are each bonded to 1 Zr of the surface; 1 of its C is bonded to 1 O of the surface.", "closest_bonds": ["adsorbate O (which had bonds to 1 C) to surface Zr (which had bonds to 6 O), 2.25 Å", "adsorbate C (which had bonds to 1 Co and 1 O) to surface O (which had bonds to 2 Zr), 1.33 Å"], "energy_from_the_same_zero_eV": -1.33}, {"binding": "2 of its O are each bonded to 1 Zr of the surface; 1 of its C is bonded to 1 O of the surface; its Co is bonded to 1 Zr of the surface.", "closest_bonds": ["adsorbate O (which had bonds to 1 C) to surface Zr (which had bonds to 6 O), 2.25 Å", "adsorbate C (which had bonds to 1 Co and 1 O) to surface O (which had bonds to 2 Zr), 1.32 Å"], "energy_from_the_same_zero_eV": -1.29}, {"binding": "2 of its O are each bonded to 1 Zr of the surface; 1 of its C is bonded to 1 O of the surface; its Co is bonded to 1 Zr of the surface; its N is bonded to 1 Zr of the surface.", "closest_bonds": ["adsorbate O (which had bonds to 1 C) to surface Zr (which had bonds to 6 O), 2.27 Å", "adsorbate C (which had bonds to 1 Co and 1 O) to surface O (which had bonds to 2 Zr), 1.32 Å"], "energy_from_the_same_zero_eV": -1.28}], "structure": {"about": "In Å, from the slab's nearest atom, with z along the outward normal.", "cell_ang": [[11.97, 0.0, 0.0], [-4.981, 11.115, 0.0], [0.0, 0.0, 30.0]], "adsorbate": ["Co -0.79 -1.77 2.04", "C -0.82 -0.18 1.02", "O -1.69 0.75 1.11", "C -2.55 -1.92 2.15", "O -3.69 -2.00 2.17", "C -0.49 -0.95 3.58", "O -0.26 -0.40 4.56", "N 0.21 -2.85 1.38", "O 1.00 -3.50 0.72"], "nearest_atoms_of_the_slab": ["O 0.00 0.00 0.00", "Zr -1.77 1.14 -1.03", "Zr 0.91 -4.14 -1.47", "O 2.91 -4.60 -0.78", "O -2.86 -0.86 -0.79", "O -0.27 -2.30 -1.49", "O -1.03 -4.66 -1.09", "O -2.81 2.99 -0.62", "O -0.34 2.67 -1.04", "O 2.14 -2.58 -2.28", "Zr 1.07 -0.77 -1.71", "O 2.85 -0.77 -0.61", "Zr 4.04 -2.69 -1.01", "Zr -2.27 -2.90 -1.31", "O -0.67 0.29 -2.56", "O -3.47 -4.47 -0.59", "O 1.31 -6.14 -2.07", "O -3.52 1.16 -2.27", "O -6.41 -3.57 -0.13"]}}, "orbital_levels_from_the_vacuum_eV": {"about": "A thin slab's edges differ from a thick crystal's, and may be those of either face. An empty level within 1.2 eV of the vacuum is left out.", "r²SCAN+rVV10": {"clean_slab_over_the_whole_zone": {"highest_filled": -6.85, "lowest_empty": -2.74}, "free_adsorbate": {"highest_filled": -6.6, "lowest_empty": -3.25}, "with_the_adsorbate_on_the_mesh": {"highest_filled": -6.07, "lowest_empty": -3.53, "shares_of_those_on_the_adsorbate": [0.91, 0.85]}}, "HSE06": {"clean_slab_over_the_whole_zone": {"highest_filled": -7.54, "lowest_empty": -2.34}, "free_adsorbate": {"highest_filled": -7.08, "lowest_empty": -2.65}, "with_the_adsorbate_on_the_mesh": {"highest_filled": -6.44, "lowest_empty": -2.89, "shares_of_those_on_the_adsorbate": [0.91, 0.62]}}}, "runs_below": "They are those on the slab with its adsorbate, and any that ran out of memory. The references' had like inputs, and are left out with their warnings. The first steps were stopped after six on purpose, which the DFT code can call a failure.", "run_times": ["relaxations with a learned potential, and not DFT (117 atoms): 41 s on one shared H100.", "search for poses with the learned potential PET-MAD-S 1.6.0 and D3 (117 atoms): 1,581 s on 16 vCPUs (AMD EPYC).", "r²SCAN+rVV10 first steps from several poses in the DFT code, 3 runs (117 atoms): 335 to 1,306 s each on 8 vCPUs (AMD EPYC, Intel Xeon).", "r²SCAN+rVV10 relaxation, 4 runs (117 atoms): 214 to 442 s each on 8 vCPUs (Intel Xeon).", "run in the DFT code that needed more memory, 2 runs: 579 to 4,027 s each on 8 vCPUs (AMD EPYC, Intel Xeon).", "r²SCAN+rVV10 single point (117 atoms): 1,073 s on 16 vCPUs (Intel Xeon).", "r²SCAN+rVV10 single point, 3 runs (117 atoms): 600 to 1,534 s each on 8 vCPUs (AMD EPYC, Intel Xeon).", "rev-vdW-DF2 and RPBE single points (117 atoms): 78 s on 8 vCPUs (AMD EPYC).", "HSE06 single point (117 atoms): 1,165 s on 8 vCPUs (AMD EPYC).", "ωB97M-V single point (117 atoms): 2,215 s on 16 vCPUs (AMD EPYC)."]}